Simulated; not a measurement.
{"formula": "CaTc2O8", "space_group": "P-3m1", "property": "electric field gradients and quadrupole couplings", "method": {"name": "r²SCAN+rVV10", "program": "dft", "known_error": "In our tests on 74 crystals, 83 quadrupole couplings of various elements lay typically 10% from the measured ones, and within 25% four times in five, though small ones can be far off."}, "notes": ["The gradients are for atoms at rest. Vzz is the tensor's principal value of largest size. A coupling is the size of eQVzz/h, for the isotope's tabulated quadrupole moment Q (Stone, IAEA, INDC(NDS)-0833, 2021). A site's number counts its element's sites in the structure's order.", "The remaining notes are on the crystal's structure and ground state.", "The gap in r²SCAN+rVV10 is typically 20 to 30% too narrow, by our tests."], "caution": "The crystal's structure or ground state is in some doubt; see the notes after the results.", "values": {"sites": {"Ca": {"Vzz_1e21_V_per_m2": 1.98, "asymmetry": 0.0, "isotope": "43Ca", "quadrupole_coupling_size_MHz": 1.95, "highest_NQR_line_MHz": 0.418}, "Tc": {"Vzz_1e21_V_per_m2": 4.26, "asymmetry": 0.0, "isotope": "99Tc", "quadrupole_coupling_size_MHz": 13.3, "highest_NQR_line_MHz": 2.22}, "O1": {"Vzz_1e21_V_per_m2": 3.0, "asymmetry": 0.0, "Vzz_axis": "along c (towards a neighbouring Tc)", "isotope": "17O", "quadrupole_coupling_size_MHz": 1.86, "highest_NQR_line_MHz": 0.557}, "O2": {"Vzz_1e21_V_per_m2": 3.94, "asymmetry": 0.25, "Vzz_axis": "towards a neighbouring Tc", "isotope": "17O", "quadrupole_coupling_size_MHz": 2.44, "highest_NQR_line_MHz": 0.723}}}, "structure": {"cell": {"a": 6.28, "c": 4.939}, "sites": [["Ca", "1a", 0, 0, 0], ["Tc", "2d", "1/3", "2/3", 0.3505], ["O", "2d", "1/3", "2/3", 0.6928], ["O", "6i", 0.183, 0.817, 0.2438]], "relaxed_in": "r²SCAN+rVV10", "starting_structure": "a calculated one from the Open Quantum Materials Database"}, "ground_state": {"method": "r²SCAN+rVV10", "program": "dft", "energy_above_hull_meV_per_atom": 11, "magnetic_order": "none"}, "notes_on_the_results": {"notes": ["By Löwdin's projections, O1's p orbital along the axis of Vzz holds 1.46 electrons, and the two across it 1.59 each on average; O2's p orbital along the axis of Vzz holds 1.49 electrons, and the two across it 1.63 each on average. These counts move charge from anions to cations, so they compare only between sites with like neighbours, and to about 0.03 electron. In our tests an imbalance of under 0.2 electron followed the gradient poorly.", "The remaining notes are on the crystal's structure and ground state.", "The crystal's relaxation began in space group P-3 with 11 atoms in the primitive cell, and ended within 0.03 Å of the higher symmetry of space group P-3m1.", "The crystal lies 11 meV per atom above another structure of this formula, one built by analogy with a form of SrTc₂O₈, in space group R-3."]}, "run_times": {"this_property": ["r²SCAN+rVV10 single point with electric field gradients (11 atoms, 252 k-points): 18 s on 4 vCPUs (Intel Xeon).", "r²SCAN+rVV10 single point (11 atoms, 252 k-points): 24 s on 4 vCPUs (Intel Xeon).", "Together these used 2.8 vCPU-minutes."]}}